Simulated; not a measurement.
{"formula": "BaGeF6", "space_group": "R-3m", "property": "Bader charges", "method": {"name": "r²SCAN, with Bader's analysis of the density", "program": "our DFT code", "known_error": "In our tests on over 100 crystals, our DFT code's and VASP's mean charges of an element differed by 0.01 e in the median, and by about 0.3 e at most, in perchlorates, where our DFT code's match a calculation with all the electrons."}, "notes": ["A Bader charge is not an oxidation state: in a salt it's usually smaller, and in an alloy it also counts how the atoms share the space.", "Our own script averages the atoms' charges, and gives any maximum of the density on a bond between two like atoms of a non-metal or metalloid to those atoms.", "The remaining notes are on the crystal's structure and ground state.", "The gap of a halide in r²SCAN is typically 25 to 35% too narrow, by our tests."], "structure": {"cell": {"a": 7.341, "c": 7.108}, "sites": [["Ba", "3a", 0, 0, 0], ["Ge", "3b", 0, 0, 0.5], ["F", "18h", 0.1137, 0.8863, 0.6515]], "relaxed_in": "r²SCAN", "starting_structure": "a measured one from the Crystallography Open Database"}, "values": {"mean_charges_e": {"Ba": 1.79, "Ge": 2.8, "F": -0.77}, "mean_basin_volumes_Å3": {"Ba": 22.9, "Ge": 5.4, "F": 13.7}}, "ground_state": {"method": "r²SCAN", "program": "our DFT code", "energy_above_hull_meV_per_atom": 0, "magnetic_order": "none"}, "run_times": {"this_property": ["Our DFT code, r²SCAN single point with Bader charges (8 atoms, 325 k-points): 12 s on 4 vCPUs (Intel Xeon)."]}}